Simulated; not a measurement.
{"formula": "Ag2SnTe2S", "space_group": "Cmc2_1", "property": "point defect", "of": {"defect": "N on Te's site"}, "method": {"name": "DD-RSH-CAM supercell at one k-point, with the atoms held where r²SCAN+rVV10 left them after a search in PBEsol, and corrected for its size", "program": "VASP 6.6.1, with our DFT code for the band gap and the permittivities, and pydefect 0.10.1 for the correction", "known_error": "Four deep acceptors' levels were 0.4 to 1.2 eV deeper than measured."}, "notes": ["Those differ slightly, which adds to the error of any difference between the runs, and can by itself fail a check.", "Charges from +1 to −1 were calculated, in a supercell of 48 atoms whose images lie 10.3 Å apart. There, at one mean-value k-point, away from Γ, VASP relaxed nine defect structures with PBEsol, and then, with r²SCAN+rVV10, the best at each charge that the defect held. A relaxation stops, often at its first step in the second functional, once it is predicted to gain under 4 meV more in the first or 8 meV in the second, and that gain is counted. One that runs out of steps may have up to 50 meV left. The size correction (after Kumagai and Oba) uses a static permittivity of 12.3 to 13.9 by axis, from our DFT code's perturbation theory with r²SCAN. That functional gives this crystal a direct gap of only 0.28 eV, so the permittivity is a rough one, from a coarse k-mesh that avoids the points of high symmetry.", "Only the nearest neighbours are listed, so longer bonds may be left out.", "The remaining notes are on the crystal's structure and ground state.", "r²SCAN+rVV10 puts Cu's and Ag's filled d levels too high, so such a compound's gap is typically 0.6 to 1.1 eV too narrow, and can close."], "caution": "Some of these results are doubtful; see the notes after them.", "values": {"host_band_gap_eV": 0.7, "stable_charges": [0, -1], "transition_levels": [{"charges": "0/-1", "above_valence_band_eV": 0.19, "below_conduction_band_eV": 0.51}]}, "structure": {"cell": {"a": 13.343, "b": 7.507, "c": 7.085}, "sites": [["Ag", "8b", 0.1448, 0.1743, 0], ["Sn", "4a", 0, 0.3425, 0.4975], ["Te", "8b", 0.1694, 0.1762, 0.6142], ["S", "4a", 0, 0.3503, 0.1368]], "relaxed_in": "r²SCAN+rVV10", "starting_structure": "a calculated one from the Alexandria database"}, "ground_state": {"method": "r²SCAN+rVV10", "program": "our DFT code", "energy_above_hull_meV_per_atom": 72, "magnetic_order": "none"}, "notes_on_the_results": {"notes": ["VASP then ran DD-RSH-CAM on two of the defect's structures and on the perfect cell, with the atoms held. Those are the states that were stable in r²SCAN or might become so, and the hybrid hasn't tested any other charge. The valence-band top is the perfect cell's highest level, moved by r²SCAN's step from its k-point to the true top, and the gap of 0.7 eV is DD-RSH-CAM's by our DFT code. These values leave out spin–orbit coupling, which narrows the ground state's gap by 0.04 eV. DD-RSH-CAM's share of exact exchange falls from 100% at short range to 8% at long range, which is the inverse of the crystal's electronic permittivity, and is half way between at 0.4 Å.", "As the Fermi level rises through the gap, the defect's charge goes from 0 to −1. (0/−1) lies 0.19 eV above the valence-band top and 0.51 eV below the conduction-band bottom. No positive state was found to be stable in the gap.", "Counting from the valence-band top, the study from r²SCAN+rVV10's energies, in HSE06's gap of 0.6 eV, has (0/−1) at 0.28 eV. That puts (0/−1) 0.31 eV below HSE06's conduction-band bottom.", "At a charge of −1, it has 1 Sn at 1.98 Å and 3 Ag at 2.15 to 2.22 Å, where Te had 1 Sn at 2.71 Å and 3 Ag at 2.75 to 2.84 Å, and lies 0.5 Å off the site, and one Ag atom has moved 1.2 Å towards the defect's site. At a charge of 0, with one unpaired electron and 42% of the atoms' spin on one N, it has 1 Sn at 2.00 Å and 3 Ag at 2.15 to 2.18 Å, where Te had 1 Sn at 2.71 Å and 3 Ag at 2.75 to 2.84 Å, and lies 0.4 Å off the site, and 3 Ag atoms have moved 0.9 to 1.1 Å towards the defect's site.", "At a charge of −1, DD-RSH-CAM leaves a force of 0.7 eV/Å, net of any in the perfect cell, on an atom, so that state might gain up to some tenths of an eV by relaxing."]}, "run_times": {"this_property": ["Our DFT code, r²SCAN DFPT permittivity and Born charges with their ground state (12 atoms, 120 k-points, further k-points of its own for the field's response): 3.5 min on 16 vCPUs (AMD EPYC).", "Our DFT code, RPA@r²SCAN dielectric matrix at one q-point with its ground state (12 atoms, 2 k-points, 1,480 empty bands, 150 eV screening cutoff): 47 s on 16 vCPUs (AMD EPYC).", "Our DFT code, DD-RSH-CAM single point, 2 runs (12 atoms, 48 k-points): 3.8 to 4.0 min each on 16 vCPUs (AMD EPYC).", "Our DFT code, DD-RSH-CAM's screened stand-in single point with band energies, 2 runs (12 atoms, 48 k-points): 4.9 min (bands at 3 k-points) and 5.5 min (bands at 4 k-points) on 16 vCPUs (AMD EPYC).", "Our DFT code, r²SCAN single point, 2 runs (12 atoms): 15 s (36 k-points) and 29 s (120 k-points) on 4 vCPUs (AMD EPYC).", "Our DFT code, r²SCAN single point with band energies (12 atoms, 72 k-points, bands at 85 k-points): 23 s on 16 vCPUs (AMD EPYC).", "Our DFT code, r²SCAN single point with band energies, 2 runs (12 atoms, 72 k-points): 23 s (bands at 4 k-points) and 27 s (bands at 12 k-points) on 4 vCPUs (AMD EPYC).", "Our DFT code, HSE06 single point with band energies, 2 runs (12 atoms, 48 k-points): 3.9 min (bands at 3 k-points) and 4.5 min (bands at 4 k-points) on 16 vCPUs (AMD EPYC).", "Our DFT code, HSE06 single point (12 atoms, 48 k-points): 3.8 min on 16 vCPUs (AMD EPYC).", "Our DFT code, r²SCAN single point with band energies (12 atoms, 64 k-points, bands at 4 k-points): 20 s on 4 vCPUs (AMD EPYC).", "Our DFT code, r²SCAN DFPT permittivity and Born charges with their ground state (12 atoms, 3×3×3 k-mesh): 4.3 min on 16 vCPUs (AMD EPYC).", "Our DFT code, r²SCAN DFPT Γ-point phonons with their ground state (12 atoms, 3×3×3 k-mesh): 34 min on 16 vCPUs (AMD EPYC).", "pydefect, finite-size charge corrections, 10 runs: 2 to 3 s each on 4 vCPUs (AMD EPYC), summing to 29 s.", "Its runs, timed or not, include those on the perfect crystal, and the semilocal search for the defect's structures."]}}